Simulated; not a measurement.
{"formula": "Cs3OBr", "space_group": "P6_3/mmc", "property": "lattice thermal conductivity", "of": {"temperature_K": 300}, "method": {"name": "the phonons' Boltzmann equation with three-phonon, four-phonon and isotope scattering, and wave-like tunnelling between branches, on forces from r²SCAN+rVV10", "program": "The DFT code, phono3py 4.13 and FourPhonon 1.3, with our own scripts for the force constants", "known_error": "In our tests near 300 K, some in PBEsol, crystals that were too anharmonic for this method or had imaginary modes came out at 0.3 to 4 times the measured value."}, "notes": ["The crystal is taken as perfectly ordered, and any mixing of its elements on one kind of site, as in a solid solution, would usually lower the conductivity, and greatly if their masses differ widely.", "Wavevectors q are in the reciprocal axes of the conventional cell.", "The remaining notes are on the crystal's structure and ground state.", "The gap in r²SCAN+rVV10 is typically 20 to 30% too narrow, by our tests."], "caution": "Some of these results are doubtful; see the notes after them.", "values": {"conductivity_W_per_m_K": null}, "structure": {"cell": {"a": 7.712, "c": 6.981}, "sites": [["Cs", "6h", 0.8382, 0.6764, 0.25], ["O", "2a", 0, 0, 0], ["Br", "2c", "1/3", "2/3", 0.25]], "relaxed_in": "r²SCAN+rVV10", "starting_structure": "a calculated one from the Materials Project"}, "ground_state": {"method": "r²SCAN+rVV10", "program": "dft", "energy_above_hull_meV_per_atom": 0, "magnetic_order": "none"}, "notes_on_the_results": {"notes": ["The conductivity isn't settled, since at 300 K the calculated widths of its phonons are on average 13.5% of their frequencies, and we trust this perturbation theory only up to 8%. Without four-phonon scattering, whose calculated rates are unsure once they are so high, the mean width would be 8.4%. The fitted force constants give no imaginary phonon.", "The solution itself came to 0.48 W/(m K), as a mean over directions. That and the figures below may be far off, and count as no values. In our tests, crystals that were too anharmonic mostly came out at 0.4 to 0.9 times their measured conductivities, but CuI at 4 times. The force constants were fitted to the forces in 68 randomly displaced supercells, with Born charges found by perturbation theory with r²SCAN.", "By direction, the solution came to 0.31 W/(m K) in the plane of a and b, and 0.83 along c.", "The heat capacity is 1.12 MJ/(m³ K). In displacements as large as classical thermal motion's, the cubic forces are 27% of the harmonic ones. The strongest bonds set that figure, which says little of a loosely held atom. Over all the modes, most of which carry little heat, the phonons' widths are on average 13.5% of their frequencies, and would be 8.4% without four-phonon scattering. Four-phonon collisions make 22% of the scattering of those that carry the heat.", "Half of the heat is carried by phonons below 31 cm⁻¹, and nine tenths below 217, in a spectrum that reaches 339 and whose widest gap runs from 124 to 169. Half is carried by free paths of over 2.7 nm, in modes that hold 3.6% of the heat capacity. Half is carried by phonons that are faster than 1.8 km/s, and half by those that live longer than 1.9 ps. These medians follow whichever modes still carry the heat, so more scattering can raise them. Those figures are of the mean over directions. In the worst one, half of the heat is carried by modes that hold 0.55% of the heat capacity, and the carriers' velocities have a median component that way of 1.2 km/s, and their lifetimes a median of 3.5 ps. In the best, those are 3.5%, 2.0 km/s and 1.6 ps.", "By frequency, in steps of 50 cm⁻¹ from zero, the shares of the heat are 62, 19, 2, 3, 9 and 3%, with 2% above 300. By branch, counted from the lowest at each wavevector, the first 6 carry 19, 18, 14, 3, 1 and 1%, and the other 24 together 45%.", "These are the 8 modes with the largest shares of the heat on this mesh of 891 wavevectors, each with its number of equivalent wavevectors, its frequency, speed and lifetime, and their joint share: branch 3 at q = (1/9, 0, 0), ×6, 14 cm⁻¹, 2.5 km/s, 15 ps, 3.8%; branch 2 at q = (1/9, 0, 1/11), ×12, 11 cm⁻¹, 2.0 km/s, 13 ps, 3.5%; branch 3 at q = (1/9, 0, 1/11), ×12, 15 cm⁻¹, 2.1 km/s, 8.7 ps, 2.7%; branch 2 at q = (1/9, 0, 0), ×6, 8 cm⁻¹, 1.4 km/s, 26 ps, 2.1%; branch 1 at q = (2/9, 1/9, 1/11), ×24, 13 cm⁻¹, 2.1 km/s, 4.1 ps, 1.8%; branch 1 at q = (1/9, 1/9, 1/11), ×12, 12 cm⁻¹, 2.2 km/s, 6.2 ps, 1.7%; branch 1 at q = (1/9, 0, 1/11), ×12, 8 cm⁻¹, 1.3 km/s, 12 ps, 1.5%; branch 1 at q = (2/9, 0, 1/11), ×12, 12 cm⁻¹, 2.2 km/s, 5.4 ps, 1.4%. The modes nearest Γ also stand for the longer waves that the mesh misses, so their shares, and those of the lowest frequencies, depend on the mesh. The four-phonon rates are sampled at random, so the lifetime and share of a mode that is scattered mostly that way can be far off.", "It would be 28% higher without four-phonon scattering, the same with one isotope of each element, and 1% lower by relaxation times, which treat every collision as resisting the flow. Tunnelling between modes gives 25% of it, or 0.12 W/(m K), which is left out of the shares of the heat above. Our own correction for the longest sound waves, which phono3py's mesh samples poorly, gives 5% of the conductivity. In grains of 100 nm, whose walls scatter every phonon, it is 0.46 W/(m K), or 96% as much. That includes 0.12 W/(m K) of tunnelling, which was calculated again with the walls' scattering added to the modes' widths. Of the heat in those grains, tunnelling aside, half is carried below 34 cm⁻¹ and nine tenths below 220, and the lowest three branches carry 47%. With tunnelling, the conductivity within such a grain is 0.29 W/(m K) along a, 0.29 along b and 0.80 along c. Tunnelling isn't calculated again for the mean values without four-phonon scattering and with one isotope of each element, but is held at 0.12 W/(m K).", "By the fitted force constants, the lowest optical mode at Γ is 24 cm⁻¹, moving the atoms mostly perpendicular to c, with 100% of its kinetic energy on Cs; and the lowest mode of the waves that double the cell, at M, is 8 cm⁻¹, moving the atoms mostly along c, with 95% of its kinetic energy on Cs. Under 40 cm⁻¹ the fit can be off by tens of cm⁻¹, and can hide a weak instability. A mode can be low because its atoms are heavy, so these shares needn't show which atom is held most loosely.", "At 300 K its phonons are strongly damped. Heat then also shifts their frequencies, which is left out, and can change the value by a third or more.", "In its harmonic spectrum, by frozen waves, a mode at Γ or on the zone's boundary is too soft, beside the calculation's noise, to be sure of its frequency or that it's real."]}, "run_times": {"this_property": ["Drawing of randomly displaced supercells: 1 s on 4 vCPUs (AMD EPYC).", "r²SCAN+rVV10 single point, 56 runs: from 4 s (40 atoms, 4 k-points) to 28 s (30 atoms, 12 k-points) on 16 vCPUs, summing to 13 min.", "r²SCAN+rVV10 single point, 16 runs: from 15 s (30 atoms, 2 k-points) to 28 s (30 atoms, 4 k-points) on 4 vCPUs (Intel Xeon), summing to 6.4 min.", "r²SCAN DFPT permittivity and Born charges with their ground state (10 atoms, 4×4×4 k-mesh, further k-points of its own for the field's response): 21 s on 16 vCPUs (Intel Xeon).", "phono3py and FourPhonon, phonon Boltzmann transport with three-phonon scattering and randomly sampled four-phonon processes, after a fit of force constants to given forces (10 atoms, 891 three-phonon q-points): 2.1 min on 16 vCPUs (Intel Xeon).", "Together these used 4.6 vCPU-hours."]}}